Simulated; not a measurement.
{"material": "amorphous SiO₂/largely crystalline HfO₂ with an oxide layer of 50% B and 50% Sc, at 10.9×10¹⁴ cations/cm²", "family": "thinner and thicker dipole layers between amorphous silica and largely crystalline hafnia", "design": {"dopant": "Sc", "codopant": "B", "share": 50, "cations": 12}, "added_cations_1e14_per_cm2": {"B": 5.44, "Sc": 5.44}, "method": "Learned potentials made this structure. NEP89 quenched the two films, and PET-MAD relaxed them, and then, with every mass set to 25 u, melted the middle of the stack at 5000 K, held it at 3200 K for 4.5 ps, cooled it to 1400 K in 9 ps and then to 100 K, and relaxed it. r²SCAN at 500 eV (PAW, Γ point, dipole correction) then relaxed it for up to 12 steps, towards 0.12 eV/Å. Atoms tagged 0 stayed where the potentials put them, and those tagged 2 moved as one body. The undoped stacks' and crystalline oxides' values were calculated beforehand in the DFT code, with the same PAW files. A threshold shift is the vacuum step of a blank, which is the same stack with a layer of HfO₂, less this stack's. The blank's layer has as many cations as this one. What HSE06 adds to the blank is taken from a blank with eight. No cell was tested for whether bonds still join the silica to the hafnia.", "check_against_measurements": "At this dose the method failed its check. With La, Al and Y, mean shifts from the blank were 0.37 V off, where predicting no shift gives 0.29, though the three came out in the measured order. From the stack with no layer, which wasn't the check's zero, they were 0.20 V off. The measured values were interpolated or scaled from other doses, and the other elements and quantities are unchecked at this one. No measured shift was compared for B. Measured with Sc alone, in other stacks: −0.05 V for a whole film of its oxide, with fixed charge taken out (Adachi et al., ECS Transactions 11(4), 157, 2007).", "limits": "There is no silicon channel, gate metal or fixed charge, and the layer was put at the interface by hand. The potentials have no explicit long-range electrostatics. PET-MAD's energies favour large dipoles more than r²SCAN's do, so it probably exaggerates differences between layers. The slab's free faces can set its gap. The melt's height is fixed by an assumed volume for each oxide, which the added thickness mostly repeats.", "note": "This is one small glass. Its step scatters from glass to glass by 0.6 to 1.2 V, depending on the layer, so only the mean of many is a prediction. A state's shares are as the DFT code divides it among the atoms, and another division would give other shares.", "zero_of_the_shifts": "The blank only adds HfO₂ to HfO₂, which should shift nothing, yet its vacuum step lies 0.41 ± 0.05 V from that of the stack with no layer, for an unknown cause. So the zero of these shifts is unsure by about that much, and those from the blank were mostly more negative than the measured ones. This layer's mean shift is negative from the blank and positive from the stack with no layer, so the calculation doesn't show which way it moves a threshold.", "threshold_shift_of_all_cells_V": {"mean": -0.246, "standard_error": 0.081, "cells": 127, "mean_from_the_stack_with_no_layer": 0.161}, "r2SCAN": {"vacuum_step_hafnia_less_silica_eV": -2.056, "slab_gap_eV": 4.243, "highest_filled_state_shares": {"O": 0.95, "Si": 0.03, "Hf": 0.0, "Sc": 0.02, "B": 0.01}, "lowest_empty_state_shares": {"O": 0.4, "Si": 0.0, "Hf": 0.54, "Sc": 0.06, "B": 0.0}, "threshold_shift_V": 1.008, "largest_force_left_eV_per_angstrom": 0.083, "dopants": {"B": {"effective_coordination_number": 2.98, "oxygen_bond_angstrom": 1.367, "share_of_its_oxygens_on_Si": 0.31, "share_of_its_oxygens_on_Hf": 0.38}, "Sc": {"effective_coordination_number": 5.04, "oxygen_bond_angstrom": 2.067, "share_of_its_oxygens_on_Si": 0.29, "share_of_its_oxygens_on_Hf": 0.62}}, "Si_O_Si_bridges": 42, "oxygens_on_one_Si": 12, "O_O_bonds": 0}, "structure_from_the_learned_potentials": {"cell_angstrom": [10.5, 10.5, 30.0], "elements": "O O Si O O Si O O O O Si Si O Si O O Si Si Si O Si O O O Si Si O O O O Si Si O O O O Si O O O O O Si O Si Si O Si O O O O Si O O O O O O O O Si O Si Si Si O O Si O O O O O Hf O O O O O O Hf Hf Hf Hf O Hf Hf O O O O O O O Hf O Hf O O O O O O Hf O Hf Hf O O Hf O Hf O O O O O Hf Hf Hf O O Hf O O O Hf O O O Hf Hf O O Hf O O O O Hf Hf O O O O Sc B O B B O O O B O Sc B O Sc O Sc O O O O Sc O B O O Sc O O", "tags": "100111001101111001110010100101000110100000010100001100010110011111110101211221212111122111112222212112211222112221221111111122221112212212112222111111111111111111111111111111", "positions_angstrom": [[9.88, 5.093, 11.941], [4.109, 6.675, 7.541], [1.584, 4.051, 8.064], [8.99, 8.135, 12.134], [7.998, 3.337, 12.243], [1.979, 2.694, 10.65], [2.352, 7.379, 5.788], [8.678, 5.124, 7.681], [3.358, 1.994, 10.175], [0.779, 1.578, 10.461], [1.629, 8.667, 6.508], [8.564, 4.483, 11.229], [1.186, 0.303, 12.722], [1.883, 8.788, 9.705], [6.881, 9.673, 12.338], [1.655, 8.47, 8.134], [7.398, 9.168, 8.597], [3.141, 6.676, 11.659], [8.298, 9.465, 11.597], [5.974, 3.899, 13.789], [3.836, 0.393, 6.366], [2.869, 3.189, 7.596], [4.469, 5.962, 11.04], [0.127, 3.354, 7.9], [5.237, 4.692, 14.949], [7.943, 5.652, 6.317], [7.91, 9.407, 5.497], [0.577, 9.407, 10.449], [6.96, 10.434, 7.677], [3.765, 7.85, 15.225], [5.672, 6.67, 7.961], [6.789, 10.482, 6.056], [5.194, 10.15, 5.816], [3.007, 9.884, 9.935], [4.476, 10.175, 13.104], [5.534, 3.272, 6.722], [1.098, 9.901, 14.068], [0.074, 8.82, 6.02], [6.182, 8.06, 8.656], [6.534, 6.389, 6.629], [7.602, 4.289, 5.445], [2.514, 9.981, 6.114], [3.943, 3.288, 6.367], [5.288, 0.293, 10.484], [9.007, 8.393, 6.223], [5.625, 0.159, 12.091], [3.984, 0.674, 7.971], [2.973, 6.073, 6.535], [8.116, 2.613, 7.348], [3.692, 1.853, 5.612], [3.746, 7.572, 12.881], [1.748, 4.017, 9.7], [9.042, 3.619, 8.196], [3.614, 4.779, 5.713], [7.008, 1.477, 5.412], [8.823, 3.709, 9.801], [8.846, 6.849, 5.67], [1.094, 8.357, 13.684], [1.893, 5.912, 12.378], [8.65, 8.45, 7.821], [5.913, 5.393, 8.929], [3.955, 0.621, 9.6], [9.28, 0.264, 11.741], [0.341, 0.284, 11.332], [6.408, 3.124, 12.44], [5.818, 5.201, 10.546], [7.335, 5.592, 11.067], [5.64, 3.687, 11.111], [7.038, 2.917, 6.182], [7.915, 9.521, 10.028], [1.665, 5.462, 7.286], [6.063, 1.602, 12.643], [0.423, 5.931, 24.582], [1.416, 5.933, 20.461], [2.543, 4.157, 20.476], [8.063, 7.672, 22.573], [5.343, 0.677, 22.768], [2.651, 2.284, 16.624], [8.108, 2.42, 24.528], [3.754, 0.886, 18.923], [0.418, 2.431, 24.587], [4.437, 9.873, 15.043], [2.64, 7.714, 20.447], [0.01, 5.906, 19.002], [5.078, 5.746, 18.966], [0.416, 9.433, 24.588], [6.816, 4.171, 24.155], [7.93, 7.622, 20.469], [9.176, 9.415, 20.891], [2.296, 10.304, 15.11], [4.198, 5.721, 14.273], [9.227, 5.879, 20.868], [8.063, 4.169, 22.569], [8.108, 9.417, 24.533], [5.342, 4.176, 22.765], [1.565, 7.682, 24.159], [0.093, 0.679, 22.771], [2.524, 0.697, 20.513], [2.813, 7.688, 22.572], [3.939, 2.428, 20.976], [6.28, 5.378, 15.953], [8.063, 0.668, 22.575], [5.342, 7.68, 22.767], [6.712, 2.394, 20.78], [5.246, 2.396, 19.389], [0.091, 7.681, 22.772], [4.227, 2.427, 23.054], [6.814, 7.672, 24.158], [6.698, 9.189, 20.198], [4.283, 3.67, 15.828], [1.563, 0.681, 24.162], [8.113, 5.916, 24.528], [9.479, 2.426, 23.056], [3.821, 3.937, 18.905], [5.666, 2.425, 24.582], [2.859, 9.433, 24.532], [6.365, 6.851, 17.81], [9.189, 2.493, 20.938], [7.79, 4.222, 20.412], [10.449, 9.437, 19.157], [10.398, 2.434, 19.38], [1.373, 2.448, 20.788], [6.34, 4.06, 18.9], [7.717, 0.557, 20.388], [2.814, 4.179, 22.569], [2.864, 5.932, 24.523], [2.861, 2.434, 24.53], [9.481, 5.925, 23.056], [4.095, 7.709, 19.039], [9.325, 7.639, 18.946], [3.932, 5.84, 20.828], [9.477, 9.428, 23.059], [6.812, 0.672, 24.159], [3.918, 9.524, 20.866], [5.67, 5.925, 24.579], [4.231, 5.928, 23.05], [1.388, 9.433, 20.616], [0.093, 4.176, 22.771], [1.176, 0.792, 18.86], [1.228, 4.003, 18.755], [1.568, 4.179, 24.157], [4.226, 9.429, 23.058], [5.666, 9.424, 24.586], [2.814, 0.686, 22.575], [0.704, 5.892, 16.931], [9.196, 0.714, 19.024], [4.986, 9.655, 19.015], [0.588, 5.475, 15.593], [10.348, 5.943, 14.572], [6.692, 6.573, 16.523], [9.84, 9.769, 16.087], [6.312, 0.762, 18.87], [8.559, 9.425, 16.394], [10.176, 10.225, 14.849], [7.423, 8.806, 15.917], [4.588, 1.286, 15.67], [0.983, 4.382, 13.173], [3.869, 2.35, 15.965], [7.446, 7.427, 15.773], [2.919, 7.643, 17.195], [1.435, 7.795, 18.705], [2.459, 4.316, 17.087], [3.669, 5.87, 17.355], [1.994, 3.103, 12.196], [6.672, 6.044, 20.413], [2.402, 7.459, 10.451], [2.259, 0.379, 17.134], [3.729, 9.502, 17.203], [3.894, 7.05, 14.124], [9.237, 4.18, 18.928], [6.285, 9.476, 15.661], [10.414, 7.06, 12.846], [1.44, 4.417, 15.266], [0.312, 9.72, 17.078]]}, "structure_after_r2SCAN": {"cell_angstrom": [10.5, 10.5, 30.0], "elements": "O O Si O O Si O O O O Si Si O Si O O Si Si Si O Si O O O Si Si O O O O Si Si O O O O Si O O O O O Si O Si Si O Si O O O O Si O O O O O O O O Si O Si Si Si O O Si O O O O O Hf O O O O O O Hf Hf Hf Hf O Hf Hf O O O O O O O Hf O Hf O O O O O O Hf O Hf Hf O O Hf O Hf O O O O O Hf Hf Hf O O Hf O O O Hf O O O Hf Hf O O Hf O O O O Hf Hf O O O O Sc B O B B O O O B O Sc B O Sc O Sc O O O O Sc O B O O Sc O O", "tags": "100111001101111001110010100101000110100000010100001100010110011111110101211221212111122111112222212112211222112221221111111122221112212212112222111111111111111111111111111111", "positions_angstrom": [[9.914, 5.222, 11.755], [4.109, 6.675, 7.541], [1.584, 4.051, 8.064], [8.977, 8.22, 12.129], [8.045, 3.491, 12.275], [1.936, 2.704, 10.611], [2.352, 7.379, 5.788], [8.678, 5.124, 7.681], [3.317, 1.987, 10.179], [0.724, 1.623, 10.339], [1.629, 8.667, 6.508], [8.56, 4.578, 11.166], [1.219, 0.324, 12.552], [1.876, 8.809, 9.684], [6.864, 9.739, 12.331], [1.655, 8.47, 8.134], [7.398, 9.168, 8.597], [3.128, 6.714, 11.611], [8.278, 9.537, 11.585], [5.988, 3.978, 13.799], [3.836, 0.393, 6.366], [2.869, 3.189, 7.596], [4.456, 6.002, 11.004], [0.127, 3.354, 7.9], [5.216, 4.862, 14.869], [7.943, 5.652, 6.317], [7.91, 9.407, 5.497], [0.543, 9.444, 10.365], [6.96, 10.434, 7.677], [3.756, 8.044, 15.076], [5.672, 6.67, 7.961], [6.789, 10.482, 6.056], [5.194, 10.15, 5.816], [3.043, 9.858, 9.947], [4.446, 10.336, 13.017], [5.534, 3.272, 6.722], [1.067, 10.006, 13.933], [0.074, 8.82, 6.02], [6.182, 8.06, 8.656], [6.534, 6.389, 6.629], [7.602, 4.289, 5.445], [2.514, 9.981, 6.114], [3.943, 3.288, 6.367], [5.315, 0.382, 10.445], [9.007, 8.393, 6.223], [5.648, 0.265, 12.044], [3.984, 0.674, 7.971], [2.973, 6.073, 6.535], [8.116, 2.613, 7.348], [3.692, 1.853, 5.612], [3.728, 7.734, 12.734], [1.756, 4.052, 9.696], [9.042, 3.619, 8.196], [3.614, 4.779, 5.713], [7.008, 1.477, 5.412], [8.778, 3.713, 9.794], [8.846, 6.849, 5.67], [1.07, 8.431, 13.698], [1.937, 5.941, 12.403], [8.65, 8.45, 7.821], [5.913, 5.393, 8.929], [3.947, 0.63, 9.593], [9.263, 0.339, 11.684], [0.306, 0.33, 11.214], [6.46, 3.21, 12.457], [5.813, 5.244, 10.536], [7.324, 5.674, 11.038], [5.666, 3.742, 11.134], [7.038, 2.917, 6.182], [7.901, 9.539, 10.024], [1.665, 5.462, 7.286], [6.173, 1.67, 12.627], [0.143, 6.126, 24.348], [1.172, 6.133, 20.216], [2.291, 4.353, 20.247], [7.783, 7.867, 22.339], [5.063, 0.872, 22.534], [2.532, 2.486, 16.438], [7.828, 2.616, 24.294], [3.529, 1.08, 18.704], [0.138, 2.626, 24.353], [4.377, 10.081, 14.947], [2.399, 7.917, 20.209], [-0.218, 6.1, 18.756], [4.852, 5.956, 18.772], [0.136, 9.629, 24.354], [6.535, 4.367, 23.921], [7.688, 7.815, 20.217], [8.931, 9.608, 20.657], [2.236, 10.485, 14.972], [4.269, 5.924, 14.129], [8.976, 6.083, 20.641], [7.783, 4.365, 22.336], [7.827, 9.612, 24.3], [5.062, 4.372, 22.531], [1.285, 7.877, 23.925], [-0.187, 0.874, 22.537], [2.282, 0.903, 20.286], [2.533, 7.883, 22.338], [3.683, 2.625, 20.742], [6.218, 5.554, 15.911], [7.783, 0.864, 22.341], [5.062, 7.875, 22.533], [6.455, 2.597, 20.567], [5.021, 2.598, 19.169], [-0.19, 7.877, 22.538], [3.947, 2.623, 22.82], [6.534, 7.868, 23.924], [6.468, 9.391, 19.98], [4.173, 3.89, 15.706], [1.283, 0.877, 23.928], [7.832, 6.111, 24.294], [9.198, 2.621, 22.823], [3.596, 4.147, 18.692], [5.386, 2.62, 24.348], [2.579, 9.628, 24.299], [6.206, 7.101, 17.703], [8.925, 2.666, 20.694], [7.55, 4.425, 20.183], [10.234, 9.628, 18.917], [10.165, 2.63, 19.151], [1.109, 2.653, 20.577], [6.112, 4.264, 18.688], [7.497, 0.764, 20.151], [2.534, 4.375, 22.335], [2.584, 6.127, 24.289], [2.581, 2.63, 24.297], [9.2, 6.121, 22.822], [3.881, 7.9, 18.84], [9.112, 7.837, 18.714], [3.679, 6.032, 20.608], [9.196, 9.624, 22.826], [6.532, 0.867, 23.926], [3.665, 9.728, 20.642], [5.39, 6.121, 24.345], [3.951, 6.124, 22.817], [1.137, 9.637, 20.389], [-0.188, 4.372, 22.537], [0.958, 1.011, 18.646], [1.005, 4.19, 18.529], [1.288, 4.374, 23.923], [3.946, 9.624, 22.824], [5.385, 9.62, 24.352], [2.533, 0.881, 22.342], [0.506, 6.086, 16.719], [8.974, 0.901, 18.784], [4.776, 9.84, 18.808], [0.399, 5.602, 15.409], [10.178, 6.041, 14.37], [6.592, 6.782, 16.436], [9.768, 9.972, 15.862], [6.091, 0.969, 18.657], [8.496, 9.636, 16.186], [10.122, 10.413, 14.627], [7.344, 8.996, 15.799], [4.513, 1.507, 15.553], [0.878, 4.428, 13.047], [3.77, 2.563, 15.822], [7.369, 7.616, 15.694], [2.728, 7.855, 16.96], [1.232, 8.005, 18.473], [2.294, 4.499, 16.903], [3.476, 6.087, 17.14], [1.893, 3.097, 12.161], [6.424, 6.234, 20.231], [2.301, 7.45, 10.434], [2.123, 0.597, 16.964], [3.588, 9.694, 17.039], [3.917, 7.24, 13.984], [9.007, 4.387, 18.711], [6.194, 9.664, 15.614], [10.454, 7.161, 12.699], [1.241, 4.518, 15.132], [0.225, 9.924, 16.864]]}, "run_times": ["melt and quench of 2 cells with the learned potential PET-MAD, 64 runs (174 atoms): 3,039 to 5,379 s each on 4 vCPUs (AMD EPYC).", "r²SCAN relaxation, 127 runs (174 atoms): 98 to 826 s each on 16 vCPUs (AMD EPYC, Intel Xeon).", "HSE06 single point, 4 runs (174 atoms): 584 to 919 s each on 16 vCPUs (AMD EPYC, Intel Xeon)."]}